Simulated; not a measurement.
{"material": "amorphous SiO₂/largely crystalline HfO₂ with an oxide layer of 50% Dy and 50% In, at 3.6×10¹⁴ cations/cm²", "family": "thinner and thicker dipole layers between amorphous silica and largely crystalline hafnia", "design": {"dopant": "Dy", "codopant": "In", "share": 50, "cations": 4}, "added_cations_1e14_per_cm2": {"Dy": 1.81, "In": 1.81}, "method": "Learned potentials made this structure. NEP89 quenched the two films, and PET-MAD relaxed them, and then, with every mass set to 25 u, melted the middle of the stack at 5000 K, held it at 3200 K for 4.5 ps, cooled it to 1400 K in 9 ps and then to 100 K, and relaxed it. r²SCAN in our DFT code at 500 eV (PAW, Γ point, dipole correction) then relaxed it for up to 12 steps, towards 0.12 eV/Å. Atoms tagged 0 stayed where the potentials put them, and those tagged 2 moved as one body. The undoped stacks' and crystalline oxides' values were calculated beforehand in our DFT code, with the same PAW files. A threshold shift is the vacuum step of a blank, which is the same stack with a layer of HfO₂, less this stack's. The learned potential is poor for open 4f shells, so it melted Y in place of Dy, and only the DFT relaxation tells the two apart. There Dy is trivalent, with its 4f electrons held in the core, so their levels are left out of the gap. The blank's layer has as many cations as this one. What HSE06 adds to the blank is taken from a blank with eight. No cell was tested for whether bonds still join the silica to the hafnia.", "check_against_measurements": "At this dose the method failed its check. With La, Al and Y, mean shifts from the blank were 0.165 V off, where predicting no shift gives 0.166, though the three came out in the measured order. From the stack with no layer, which wasn't the check's zero, they were 0.05 V off. The measured values were interpolated or scaled from other doses, and the other elements and quantities are unchecked at this one. Measured with Dy alone, in other stacks: about −0.25 V from a 1 nm cap, of which an unknown share reached the interface (Van Elshocht et al., Journal of Vacuum Science and Technology B 27, 209, 2009). No measured shift was compared for In.", "limits": "There is no silicon channel, gate metal or fixed charge, and the layer was put at the interface by hand. The potentials have no explicit long-range electrostatics. PET-MAD's energies favour large dipoles more than r²SCAN's do, so it probably exaggerates differences between layers. The slab's free faces can set its gap. The melt's height is fixed by an assumed volume for each oxide, which the added thickness mostly repeats.", "note": "This is one small glass. Its step scatters from glass to glass by 0.6 to 1.2 V, depending on the layer, so only the mean of many is a prediction. A state's shares are as our DFT code divides it among the atoms, and another division would give other shares.", "caution": "Some of these results are doubtful; see the notes after them.", "zero_of_the_shifts": "The blank only adds HfO₂ to HfO₂, which should shift nothing, yet its vacuum step lies 0.21 ± 0.05 V from that of the stack with no layer, for an unknown cause. So the zero of these shifts is unsure by about that much, and those from the blank were mostly more negative than the measured ones. This layer's mean shift is negative from the blank and positive from the stack with no layer, so the calculation doesn't show which way it moves a threshold.", "threshold_shift_of_all_cells_V": {"mean": -0.118, "standard_error": 0.064, "cells": 128, "mean_from_the_stack_with_no_layer": 0.095}, "r2SCAN": {"vacuum_step_hafnia_less_silica_eV": -1.808, "slab_gap_eV": 3.177, "highest_filled_state_shares": {"O": 0.94, "Si": 0.02, "Hf": 0.0, "In": 0.02, "Dy": 0.01}, "lowest_empty_state_shares": {"O": 0.54, "Si": 0.03, "Hf": 0.05, "In": 0.37, "Dy": 0.02}, "threshold_shift_V": -0.074, "largest_force_left_eV_per_angstrom": 0.091, "dopants": {"Dy": {"effective_coordination_number": 5.85, "oxygen_bond_angstrom": 2.329, "share_of_its_oxygens_on_Si": 0.55, "share_of_its_oxygens_on_Hf": 0.55}, "In": {"effective_coordination_number": 4.07, "oxygen_bond_angstrom": 2.129, "share_of_its_oxygens_on_Si": 0.56, "share_of_its_oxygens_on_Hf": 0.44}}, "Si_O_Si_bridges": 44, "oxygens_on_one_Si": 8, "O_O_bonds": 0}, "structure_from_the_learned_potentials": {"cell_angstrom": [10.5, 10.5, 28.0], "elements": "O O Si O O O O Si O O O Si O O O Si O Si Si O O O O O O O Si O Si Si O O O Si O O Si O Si O Si O O O O Si O O Si O Si O O O O Si O O Si O O Si Si O O Si Si O Si Si O O O Hf O Hf O Hf Hf Hf Hf Hf O O O O O Hf O O O O O O O Hf O Hf O Hf O Hf O O Hf O Hf O Hf O O O Hf O O O O Hf O O O O O Hf O Hf Hf O O O Hf O Hf O O O O Hf O Hf O O O O O O O In In Dy O Dy O O", "tags": "0111011001111001111101001101100101010000011001100000110001111011000011011112221212222212111212112221222111221211112221221212112112111111222221211111111111", "positions_angstrom": [[8.967, 6.445, 8.326], [10.092, 10.186, 13.005], [1.343, 3.341, 12.065], [5.031, 6.756, 9.892], [9.405, 0.626, 8.212], [1.954, 2.017, 17.151], [9.208, 4.643, 10.342], [9.169, 3.607, 6.457], [5.308, 5.463, 5.498], [4.006, 2.428, 11.195], [7.793, 7.374, 10.447], [8.403, 6.98, 11.919], [3.388, 7.688, 11.673], [7.286, 8.563, 8.089], [1.901, 3.538, 7.739], [0.731, 0.284, 12.052], [8.484, 0.357, 10.675], [2.019, 4.336, 9.138], [9.621, 10.405, 9.637], [2.787, 9.499, 9.827], [4.008, 9.13, 7.578], [3.603, 4.708, 9.268], [6.119, 5.39, 7.931], [0.86, 5.498, 8.999], [4.564, 10.235, 11.529], [4.681, 0.568, 14.303], [3.455, 10.267, 8.574], [8.458, 2.725, 12.045], [3.236, 9.249, 11.347], [6.698, 5.622, 6.379], [3.082, 10.198, 5.417], [0.488, 0.24, 10.454], [2.336, 0.606, 7.75], [7.707, 1.311, 11.73], [7.866, 4.524, 6.032], [1.086, 1.788, 12.479], [9.377, 0.523, 6.585], [7.292, 7.122, 6.023], [1.704, 3.716, 6.136], [3.676, 7.601, 5.283], [1.979, 0.696, 6.155], [5.784, 7.42, 12.439], [8.127, 8.035, 13.135], [3.804, 6.419, 7.463], [4.608, 0.813, 9.097], [4.183, 3.625, 12.328], [7.399, 0.556, 13.122], [8.884, 2.026, 6.133], [8.414, 7.812, 9.0], [9.402, 3.874, 8.042], [4.685, 5.792, 8.654], [0.396, 0.261, 6.008], [1.577, 3.488, 10.456], [2.658, 3.782, 12.9], [2.661, 4.949, 5.573], [9.754, 5.168, 8.947], [0.123, 4.007, 5.775], [0.038, 4.166, 12.544], [5.272, 2.058, 14.663], [4.561, 5.119, 11.852], [8.092, 5.42, 12.444], [7.172, 8.71, 6.456], [9.046, 4.237, 11.879], [6.372, 1.629, 10.887], [8.358, 9.813, 6.087], [4.127, 9.036, 5.962], [3.829, 6.07, 5.88], [2.122, 2.226, 5.579], [4.739, 6.705, 11.506], [4.874, 1.162, 10.677], [5.762, 9.239, 5.79], [9.63, 8.833, 9.276], [1.984, 4.575, 17.092], [9.127, 0.699, 18.597], [4.109, 2.678, 15.585], [3.873, 9.499, 21.182], [0.371, 5.617, 22.662], [2.12, 1.662, 22.286], [4.16, 8.557, 17.087], [7.368, 4.255, 21.192], [5.685, 5.856, 18.512], [2.121, 6.914, 22.29], [9.111, 5.665, 20.711], [7.373, 8.062, 22.717], [9.108, 0.414, 20.699], [0.37, 8.06, 22.713], [3.893, 9.778, 19.072], [0.37, 4.251, 21.188], [0.593, 7.103, 18.317], [3.959, 8.663, 15.112], [9.24, 2.046, 16.812], [5.623, 8.384, 20.902], [5.612, 4.312, 17.145], [2.12, 5.664, 20.707], [4.027, 1.79, 18.543], [0.324, 3.234, 17.505], [7.368, 2.81, 22.715], [7.37, 9.5, 21.183], [9.117, 3.138, 20.899], [9.116, 6.012, 18.495], [9.12, 8.384, 20.898], [0.369, 9.5, 21.184], [7.365, 0.368, 22.657], [0.31, 4.577, 19.075], [7.412, 8.568, 17.246], [2.28, 9.504, 17.149], [9.116, 1.664, 22.285], [5.619, 3.138, 20.901], [2.1, 0.52, 18.572], [5.622, 5.666, 20.709], [5.634, 9.914, 17.123], [0.616, 10.472, 15.434], [3.637, 3.344, 17.313], [6.718, 2.181, 15.5], [3.872, 0.365, 22.656], [2.122, 3.135, 20.896], [0.371, 2.808, 22.708], [0.29, 8.68, 16.887], [5.618, 0.415, 20.697], [3.871, 8.059, 22.713], [9.141, 9.946, 17.048], [2.121, 8.385, 20.898], [7.405, 4.522, 18.966], [5.622, 6.914, 22.295], [7.475, 9.327, 15.339], [7.449, 3.324, 17.141], [5.618, 1.66, 22.285], [3.72, 6.974, 18.318], [3.854, 4.549, 19.073], [0.362, 0.367, 22.655], [5.615, 0.588, 18.69], [0.264, 1.872, 18.966], [2.095, 5.863, 18.656], [9.047, 7.408, 16.972], [0.772, 7.802, 15.209], [7.422, 9.794, 19.032], [7.367, 5.618, 22.673], [9.119, 6.915, 22.294], [3.867, 2.807, 22.715], [3.871, 4.251, 21.189], [2.118, 0.412, 20.703], [7.254, 1.822, 18.465], [3.87, 5.617, 22.664], [7.378, 7.034, 18.837], [2.094, 9.852, 12.399], [10.047, 7.063, 11.803], [5.296, 3.062, 13.361], [10.237, 8.088, 13.534], [2.586, 10.194, 14.839], [8.86, 0.484, 14.952], [5.799, 7.276, 16.944], [6.1, 9.176, 13.671], [0.374, 9.843, 18.969], [9.129, 4.553, 17.038]]}, "structure_after_r2SCAN": {"cell_angstrom": [10.5, 10.5, 28.0], "elements": "O O Si O O O O Si O O O Si O O O Si O Si Si O O O O O O O Si O Si Si O O O Si O O Si O Si O Si O O O O Si O O Si O Si O O O O Si O O Si O O Si Si O O Si Si O Si Si O O O Hf O Hf O Hf Hf Hf Hf Hf O O O O O Hf O O O O O O O Hf O Hf O Hf O Hf O O Hf O Hf O Hf O O O Hf O O O O Hf O O O O O Hf O Hf Hf O O O Hf O Hf O O O O Hf O Hf O O O O O O O In In Dy O Dy O O", "tags": "0111011001111001111101001101100101010000011001100000110001111011000011011112221212222212111212112221222111221211112221221212112112111111222221211111111111", "positions_angstrom": [[8.967, 6.445, 8.326], [10.111, 10.297, 12.963], [1.408, 3.4, 12.056], [5.025, 6.818, 9.846], [9.405, 0.626, 8.212], [2.228, 2.444, 16.971], [9.221, 4.675, 10.354], [9.169, 3.607, 6.457], [5.308, 5.463, 5.498], [4.065, 2.522, 11.134], [7.832, 7.379, 10.464], [8.435, 7.012, 11.948], [3.448, 7.779, 11.704], [7.286, 8.563, 8.089], [1.901, 3.538, 7.739], [0.776, 0.362, 12.022], [8.502, 0.358, 10.656], [2.023, 4.348, 9.127], [9.645, 10.407, 9.626], [2.802, 9.522, 9.842], [4.008, 9.13, 7.578], [3.606, 4.718, 9.274], [6.119, 5.39, 7.931], [0.86, 5.498, 8.999], [4.592, 10.339, 11.542], [4.834, 0.858, 14.281], [3.455, 10.267, 8.574], [8.546, 2.747, 12.023], [3.284, 9.329, 11.357], [6.698, 5.622, 6.379], [3.082, 10.198, 5.417], [0.511, 0.297, 10.429], [2.336, 0.606, 7.75], [7.739, 1.373, 11.654], [7.866, 4.524, 6.032], [1.166, 1.849, 12.475], [9.377, 0.523, 6.585], [7.292, 7.122, 6.023], [1.704, 3.716, 6.136], [3.676, 7.601, 5.283], [1.979, 0.696, 6.155], [5.876, 7.554, 12.353], [8.169, 8.059, 13.178], [3.804, 6.419, 7.463], [4.608, 0.813, 9.097], [4.263, 3.735, 12.243], [7.41, 0.665, 13.054], [8.884, 2.026, 6.133], [8.414, 7.812, 9.0], [9.402, 3.874, 8.042], [4.685, 5.792, 8.654], [0.396, 0.261, 6.008], [1.59, 3.505, 10.449], [2.744, 3.845, 12.857], [2.661, 4.949, 5.573], [9.754, 5.168, 8.947], [0.123, 4.007, 5.775], [0.095, 4.207, 12.568], [5.508, 2.331, 14.547], [4.599, 5.245, 11.817], [8.145, 5.444, 12.479], [7.172, 8.71, 6.456], [9.103, 4.278, 11.89], [6.423, 1.702, 10.789], [8.358, 9.813, 6.087], [4.127, 9.036, 5.962], [3.829, 6.07, 5.88], [2.122, 2.226, 5.579], [4.799, 6.82, 11.47], [4.914, 1.233, 10.642], [5.762, 9.239, 5.79], [9.641, 8.832, 9.281], [2.267, 5.009, 16.921], [9.394, 1.156, 18.42], [4.41, 3.079, 15.451], [4.151, 9.975, 21.012], [0.65, 6.094, 22.492], [2.398, 2.139, 22.116], [4.422, 8.975, 16.954], [7.647, 4.731, 21.022], [5.952, 6.277, 18.337], [2.4, 7.391, 22.12], [9.39, 6.141, 20.54], [7.652, 8.539, 22.547], [9.387, 0.89, 20.529], [0.649, 8.537, 22.543], [4.171, 10.222, 18.904], [0.649, 4.728, 21.018], [0.88, 7.558, 18.179], [4.165, 8.957, 14.991], [9.504, 2.476, 16.64], [5.902, 8.861, 20.731], [5.896, 4.735, 16.971], [2.398, 6.14, 20.537], [4.3, 2.228, 18.371], [0.598, 3.673, 17.31], [7.647, 3.286, 22.545], [7.649, 9.977, 21.012], [9.396, 3.615, 20.728], [9.397, 6.436, 18.332], [9.398, 8.861, 20.728], [0.648, 9.976, 21.014], [7.644, 0.844, 22.486], [0.591, 5.021, 18.9], [7.674, 8.974, 17.137], [2.552, 9.957, 16.99], [9.395, 2.14, 22.114], [5.897, 3.614, 20.731], [2.373, 0.976, 18.397], [5.9, 6.143, 20.539], [5.908, 10.329, 16.959], [0.819, 10.823, 15.302], [3.913, 3.775, 17.148], [6.984, 2.477, 15.333], [4.151, 0.841, 22.485], [2.401, 3.611, 20.726], [0.649, 3.284, 22.538], [0.533, 9.132, 16.724], [5.896, 0.891, 20.527], [4.15, 8.536, 22.543], [9.349, 10.379, 16.896], [2.399, 8.861, 20.728], [7.686, 4.951, 18.794], [5.901, 7.39, 22.125], [7.73, 9.609, 15.202], [7.724, 3.748, 16.955], [5.897, 2.137, 22.115], [3.996, 7.408, 18.183], [4.138, 4.987, 18.903], [0.641, 0.844, 22.485], [5.886, 1.023, 18.513], [0.537, 2.333, 18.782], [2.36, 6.303, 18.481], [9.323, 7.84, 16.852], [0.985, 8.126, 15.115], [7.684, 10.25, 18.888], [7.646, 6.094, 22.502], [9.398, 7.391, 22.124], [4.146, 3.283, 22.545], [4.149, 4.728, 21.019], [2.396, 0.888, 20.532], [7.512, 2.264, 18.282], [4.149, 6.093, 22.494], [7.645, 7.453, 18.691], [2.14, 9.951, 12.389], [10.078, 7.113, 11.847], [5.482, 3.223, 13.176], [10.267, 8.219, 13.535], [2.794, 10.536, 14.7], [8.992, 0.824, 14.795], [6.061, 7.692, 16.795], [6.219, 9.298, 13.653], [0.636, 10.31, 18.794], [9.392, 4.988, 16.872]]}, "notes_on_the_results": {"known_limit": "Where our DFT code holds a lanthanide's 4f shell in the core, it uses pslibrary's PAW files with an added f projector. That projector was set by agreement with VASP, so a repeat in VASP isn't wholly independent. "}, "run_times": ["melt and quench of 2 cells with the learned potential PET-MAD, 64 runs (154 atoms): 1,740 to 5,097 s each on 4 vCPUs (AMD EPYC, Intel Xeon).", "r²SCAN relaxation in our DFT code, 128 runs (154 atoms): 79 to 1,364 s each on 16 vCPUs (AMD EPYC, Intel Xeon).", "HSE06 single point in our DFT code, 4 runs (154 atoms): 399 to 471 s each on 16 vCPUs (AMD EPYC)."]}